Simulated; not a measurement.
{"formula": "La2ZrAg", "space_group": "P4/mmm", "property": "optical response and colour of a metal", "method": {"name": "r²SCAN", "program": "dft", "known_error": "In our tests on 21 metals, its reflectance near 633 nm missed the measured one by 4 percentage points in the median, but by 19 to 28 in copper, TiN and AuAl₂, and in an earlier test by 38 in VN."}, "notes": ["The spectrum is that of independent particles, without local fields or spin–orbit coupling. The free electrons' damping isn't calculated, but taken as 0.1 eV. The transitions between bands are smeared by 0.1 eV, and their lifetimes, which would smooth peaks and dips, are left out.", "A reflectance is a flat surface's at normal incidence, and the colour is that of its mirror reflection in daylight. They and ε are means over polarisations. The film is free-standing and has that mean ε, and the sunlight is AM1.5G. The sphere is far smaller than the wavelength, and a value for a range is a mean over photon energy.", "r²SCAN puts the filled d bands of Ag too high, so any transitions from them begin too low, in a true metal by some tenths of an eV. These are the figures of the magnetic order that is given, and can change much with that order. The plasma energy and colour can be far off if the moments are false. r²SCAN misplaces the f levels of La, so the transitions from or to them are unreliable.", "The lowest plasmon is taken as the first energy at which ε₁ rises through zero with an ε₂ under 2, or under 5 if that zero is sharp. The strongest peak of energy loss can lie far higher. Over 8 eV ε₁ often grazes zero, so the plasmon can be many eV wide, and another zero could have counted. Its energy hasn't been tested against measurement."], "caution": "The crystal's structure or ground state is in some doubt; see the notes after the results.", "structure": {"cell": {"a": 3.57, "c": 9.004}, "sites": [["La", "2g", 0, 0, 0.2634], ["Zr", "1c", 0.5, 0.5, 0], ["Ag", "1d", 0.5, 0.5, 0.5]], "relaxed_in": "r²SCAN", "starting_structure": "a calculated one from the Alexandria database"}, "values": {"unscreened_plasma_energy_of_free_electrons_eV": 3.47, "least_unscreened_plasma_energy_over_polarisations_eV": 3.19, "polarisation_of_plasmon_and_onset": "across c", "lowest_plasmon_eV": 11.18, "interband_onset_eV": null, "reflectance_percent": {"450 nm": 62, "550 nm": 63, "633 nm": 68, "650 nm": 69}, "permittivity_at_633_nm": {"ε1": -12, "ε2": 19}, "interband_ε2": {"0.5 eV": 76, "0.75 eV": 57, "1 eV": 45, "1.25 eV": 41, "1.5 eV": 38, "2 eV": 18, "3 eV": 9.2, "5 eV": 4.5}, "plasmonic_quality_−ε1/ε2_at_633_nm": 0.64, "colour_CIELAB": {"L*": 84, "a*": 2, "b*": 2, "C*": 3}, "sunlight_absorbed_by_an_opaque_piece_percent": 33, "daylight_through_a_10_nm_film_percent": 25, "width_of_hyperbolic_range_eV": 0.0, "absorption_of_a_small_sphere_in_water_um2_per_um3": {"400 to 700 nm": 17, "700 to 1350 nm": 3.7}, "mean_interband_ε2_from_800_to_2500_nm": 49}, "ground_state": {"method": "r²SCAN", "program": "dft", "energy_above_hull_meV_per_atom": 133, "magnetic_order": "antiferromagnetic"}, "notes_on_the_results": {"notes": ["The free electrons' plasma energy is 3.47 eV (3.6 across c and 3.2 along c). The plasmon is given for light polarised across c, where the crystal conducts best. With the transitions between bands, the lowest plasmon lies at 11.18 eV, where that polarisation's ε₁ rises through zero and ε₂, with the free electrons' part, is 0.62.", "Up to 8 eV, the mean ε₂ of the transitions between bands has a local peak of 5.9 at 5.3 eV. For light polarised across c, the ε₂ of the transitions between bands is already over 1 at 0.3 eV, the lowest energy that is looked at, so no onset is given. A clear window, in which it stays under 1 just above the plasmon, is looked for only where the plasmon lies under 5 eV.", "At 633 nm, depending on the polarisation, it reflects 66% across c and 71% along c, a contrast of 5 points.", "Between 0.5 and 5 eV, a small sphere of it in water absorbs with its most prominent peak at 4.88 eV, where its cross-section for each volume is 105 μm² per μm³ and ε is −2.1 + 4.4i for the polarisation that absorbs most. The sphere's plasmon needs ε₁ near −3.5 and a small ε₂.", "From 0.67 eV to 0.82 eV, ε₁ is negative for one polarisation and positive for another. But to count as hyperbolic it has to be larger in size than ε₂ in both, and no such range is 0.05 eV wide. Within that stretch it comes nearest at 0.73 eV, where ε is −16 + 56i across c and 0.59 + 70i along c.", "The remaining notes are on the crystal's structure and ground state.", "DFT often gives a metal weak moments that the real one lacks, so this one's may not be real."]}, "run_times": {"this_property": ["r²SCAN single point with independent-particle optics (8 atoms, 1,024 k-points, 512-point k-mesh for the optics, 176 bands, k·p interpolation between the k-points, spin-polarised): 3.2 min on 16 vCPUs (Intel Xeon)."]}}